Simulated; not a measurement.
{"formula": "Lu2Fe17", "space_group": "P6_3/mmc", "property": "electric field gradients and quadrupole couplings", "method": {"name": "r²SCAN", "program": "dft", "known_error": "In our tests on 74 crystals, none a known magnet or with a U, 83 quadrupole couplings lay typically 10% from the measured ones, but small ones can be far off, and in four salts with nearly degenerate d orbitals Fe's Mössbauer splittings were mostly 1.6 to 3 times too large."}, "notes": ["The gradients are for atoms at rest. Vzz is the tensor's principal value of largest size. A coupling is the size of eQVzz/h, for the isotope's tabulated quadrupole moment Q (Stone, IAEA, INDC(NDS)-0833, 2021). A site's number counts its element's sites in the structure's order.", "Spin–orbit coupling is left out, which can move the gradients at and beside Lu. In our tests it moved some heavy elements' by next to nothing, and Bi's in Bi₂Se₃ by over half.", "The gradients are those of the magnetic state, whose order, uneven filling of the orbitals or slight distortion can give a site a gradient or an asymmetry that the structure's symmetry forbids. Where it makes a site's atoms differ, the largest is given. An NQR line leaves out the hyperfine field of that order, which would split it.", "The remaining notes are on the crystal's structure and ground state.", "r²SCAN puts the magnetic metals Cr, Fe and Co too low in energy beside many of their compounds, so one that has been made can seem unstable, most of all where that element is among its competing phases.", "r²SCAN can give a metal moments that are too large, or that the real one lacks, and can choose the wrong order."], "caution": "Some of these results are doubtful; see the notes after them.", "values": {"sites": {"Lu1": {"Vzz_1e21_V_per_m2": 13.6, "asymmetry": 0.0, "Vzz_axis": "along c", "isotope": "175Lu", "quadrupole_coupling_size_MHz": 1152, "highest_NQR_line_MHz": 247}, "Lu2": {"Vzz_1e21_V_per_m2": 0.81, "asymmetry": 0.0, "Vzz_axis": "along c (towards a neighbouring Fe)", "isotope": "175Lu", "quadrupole_coupling_size_MHz": 68.3, "highest_NQR_line_MHz": 14.6}, "Fe1": {"Vzz_1e21_V_per_m2": -0.4, "asymmetry": 0.0}, "Fe2": {"Vzz_1e21_V_per_m2": 3.57, "asymmetry": 0.65}, "Fe3": {"Vzz_1e21_V_per_m2": 4.9, "asymmetry": 0.37}, "Fe4": {"Vzz_1e21_V_per_m2": -6.33, "asymmetry": 0.03}}}, "structure": {"cell": {"a": 8.488, "c": 8.204}, "sites": [["Lu", "2b", 0, 0, 0.25], ["Lu", "2c", "1/3", "2/3", 0.25], ["Fe", "4f", "1/3", "2/3", 0.6053], ["Fe", "6g", 0.5, 0, 0], ["Fe", "12j", 0.3709, 0.0425, 0.25], ["Fe", "12k", 0.1655, 0.331, 0.0207]], "relaxed_in": "r²SCAN", "starting_structure": "a calculated one from the Materials Project"}, "ground_state": {"method": "r²SCAN", "program": "dft", "energy_above_hull_meV_per_atom": 29, "magnetic_order": "ferromagnetic"}, "notes_on_the_results": {"notes": ["At Lu2, a coarser mesh of k-points changes the gradient by 9%.", "At Fe1, Fe2, Fe3 and Fe4, a coarser mesh of k-points may change the gradient by up to a quarter, or by 0.04 × 10²¹ V/m² where it is small."]}, "run_times": {"this_property": ["r²SCAN single point with electric field gradients, 2 runs (38 atoms, spin-polarised): 2.3 min (5×5×5 k-mesh) and 3.5 min (252 k-points) on 16 vCPUs (Intel Xeon)."]}}